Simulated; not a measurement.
{"material": "amorphous Ti₀.₈Ga₀.₂O₁.₉ on InGaAs₂", "family": "amorphous insulators on silicon, germanium and other cubic channels", "design": {"channel": "InGaAs2", "host": "Ti", "guest": "Ga", "share": 0.2, "nitrogen": 0}, "what": "one periodic stack of amorphous Ti₀.₈Ga₀.₂O₁.₉ and InGaAs₂(001), with two interfaces", "formula": "Ga34In24Ti40As40O107", "method": "A stack is periodic, with two abrupt interfaces on InGaAs₂(001), and has no native oxide, interlayer, hydrogen or fixed charge. Both of the channel's faces end in Ga and In. The insulator has just enough extra anions to take the electrons of the faces' cut bonds. The channel is an unstrained, ordered cell of eight atoms, and not a random alloy. The insulator was melted and quenched between the faces by the learned potential PET-MAD, with every mass set to 25 u, under restraints that keep the channel whole, its back bonds free of anions, the anions apart and the film unpolarised. Then r²SCAN relaxed it for up to about eight steps at one k-point, with the channel's inner planes held, and lined up the two sides by the potentials at their atoms. The insulator's edges are medians over 6 cells of the glass alone, which PET-MAD quenched and r²SCAN relaxed. They are from PBE0 with 1/ε∞ of exact exchange, in one snapshot of PET-MAD's zero-point and 300 K vibrations. The channel's edges are HSE06's at r²SCAN's lattice, with the valence edge raised as spin–orbit coupling raises r²SCAN's. The code is our DFT code, but for the channel's lattice and spin–orbit shift and the glass's ε∞, which are VASP's.", "check_against_measurements": {"summary": "This method failed its check, against internal photoemission from one group on 12 channels and photoemission from seven groups on silicon. Between channels, a change in the insulator's conduction edge over the channel's valence edge was 0.68 eV off (root mean square), where 0.5 was allowed and predicting no change gives 0.70. A change of insulator was 0.69 eV off for electrons, against 0.64, and 0.87 for holes, against 0.92. Without silica, both were about twice as far off as predicting no change. Against internal photoemission, the conduction edges of insulators other than silica lay 0.5 eV too low on silicon, on average, and 0.5 eV too high on germanium. Barriers for holes were 0.7 eV too high on average, and Al₂O₃'s and HfO₂'s on silicon 0.9 to 2.3 eV too high. Nine of the alloy channels weren't compared, SiGe among them. The channel's gap, which the barrier for electrons subtracts, is unchecked, as are the density, the permittivity and the bonds.", "properties": {}}, "caveats": ["The potential feels no long-range field, and it sets where the ions near the interface end up, and so the interface's dipole. Melting eight pairs again in r²SCAN moved their mean barriers by up to 0.7 eV, and the standard errors leave that out.", "A stack has a gap if r²SCAN gives it over 0.3 eV at its one k-point. The others are averaged in, and the mean is unsound if they are the majority.", "By our own rule, a cell is partly crystallised if its cations' strongest Bragg peak is over half a perfect crystal's. Glassy ones have 0.15 to 0.4 of it, and some lie between.", "The hybrid's gaps of these glasses can miss those of real films by about 2 eV either way. Silica's is 9.9 eV against a measured 8.9 (Afanas'ev and Stesmans, 2000)."], "this_stack": {"electron_barrier_ev": 1.622, "hole_barrier_ev": 2.691, "r2scan_gap_at_one_k_point_ev": 1.526}, "mean_of_all_stacks": {"electron_barrier_ev": 1.596, "hole_barrier_ev": 2.717, "percent_with_a_gap": 100.0}, "partly_crystallised": false, "strongest_bragg_peak_of_the_cations": 0.255, "mean_atom_of_the_channel_faces": {"bonds_to_insulator_anions": 2.25, "bonds_to_insulator_cations": 0.312, "bonds_along_the_face": 0.0, "share_with_under_four_bonds": 0.0}, "largest_force_left_ev_angstrom": 0.052, "quench_ps": 13.8, "structure_from_learned_potential": {"lattice_angstrom": [[11.782, 0.0, 0.0], [0.0, 11.782, 0.0], [0.0, 0.0, 32.821]], "sites_fractional": [["Ga", 0.9825, 0.9916, 0.4465], ["In", 0.2868, 0.2934, 0.4513], ["Ga", 0.0107, 0.5235, 0.4411], ["In", 0.2313, 0.7402, 0.4428], ["Ga", 0.4572, 0.9657, 0.4475], ["In", 0.7892, 0.302, 0.459], ["Ga", 0.4995, 0.5173, 0.4374], ["In", 0.7262, 0.7335, 0.4429], ["As", 0.1199, 0.3747, 0.4052], ["As", 0.38, 0.1292, 0.4074], ["As", 0.1056, 0.8781, 0.4013], ["As", 0.3804, 0.6373, 0.3963], ["As", 0.6205, 0.3698, 0.4073], ["As", 0.8821, 0.1426, 0.4095], ["As", 0.6031, 0.8754, 0.4024], ["As", 0.8818, 0.6345, 0.3994], ["Ga", 0.0028, 0.2509, 0.3602], ["In", 0.2486, 0.0037, 0.3598], ["Ga", 0.9993, 0.7536, 0.3562], ["In", 0.2486, 0.498, 0.3578], ["Ga", 0.5028, 0.2464, 0.3604], ["In", 0.7503, 0.0057, 0.3623], ["Ga", 0.5024, 0.7541, 0.3553], ["In", 0.7479, 0.4969, 0.3589], ["As", 0.1151, 0.125, 0.3141], ["As", 0.385, 0.375, 0.3141], ["As", 0.1151, 0.625, 0.3141], ["As", 0.385, 0.875, 0.3141], ["As", 0.6151, 0.125, 0.3141], ["As", 0.885, 0.375, 0.3141], ["As", 0.6151, 0.625, 0.3141], ["As", 0.885, 0.875, 0.3141], ["Ga", 0.0, 0.0, 0.2692], ["In", 0.25, 0.25, 0.2692], ["Ga", 0.0, 0.5, 0.2692], ["In", 0.25, 0.75, 0.2692], ["Ga", 0.5, 0.0, 0.2692], ["In", 0.75, 0.25, 0.2692], ["Ga", 0.5, 0.5, 0.2692], ["In", 0.75, 0.75, 0.2692], ["As", 0.1151, 0.375, 0.2244], ["As", 0.385, 0.125, 0.2244], ["As", 0.1151, 0.875, 0.2244], ["As", 0.385, 0.625, 0.2244], ["As", 0.6151, 0.375, 0.2244], ["As", 0.885, 0.125, 0.2244], ["As", 0.6151, 0.875, 0.2244], ["As", 0.885, 0.625, 0.2244], ["Ga", 0.0, 0.25, 0.1795], ["In", 0.25, 0.0, 0.1795], ["Ga", 0.0, 0.75, 0.1795], ["In", 0.25, 0.5, 0.1795], ["Ga", 0.5, 0.25, 0.1795], ["In", 0.75, 0.0, 0.1795], ["Ga", 0.5, 0.75, 0.1795], ["In", 0.75, 0.5, 0.1795], ["As", 0.1151, 0.125, 0.1346], ["As", 0.385, 0.375, 0.1346], ["As", 0.1151, 0.625, 0.1346], ["As", 0.385, 0.875, 0.1346], ["As", 0.6151, 0.125, 0.1346], ["As", 0.885, 0.375, 0.1346], ["As", 0.6151, 0.625, 0.1346], ["As", 0.885, 0.875, 0.1346], ["Ga", 0.002, 0.0036, 0.0879], ["In", 0.2487, 0.2501, 0.0853], ["Ga", 0.0016, 0.5005, 0.089], ["In", 0.2454, 0.7523, 0.0894], ["Ga", 0.4935, 0.0057, 0.0897], ["In", 0.7516, 0.2475, 0.0897], ["Ga", 0.5056, 0.4928, 0.092], ["In", 0.7491, 0.7498, 0.0928], ["As", 0.1219, 0.3919, 0.0398], ["As", 0.3849, 0.1214, 0.0381], ["As", 0.1057, 0.8697, 0.0427], ["As", 0.3978, 0.6269, 0.0519], ["As", 0.6171, 0.3724, 0.0457], ["As", 0.8959, 0.1451, 0.0416], ["As", 0.6168, 0.8793, 0.0507], ["As", 0.8758, 0.6244, 0.048], ["Ga", 0.9857, 0.3022, 0.9918], ["In", 0.2363, 0.9956, 0.9969], ["Ga", 0.9604, 0.7627, 0.0008], ["In", 0.2792, 0.5203, 0.9999], ["Ga", 0.497, 0.2669, 0.9967], ["In", 0.7624, 0.9959, 0.0113], ["Ga", 0.5274, 0.7361, 0.0081], ["In", 0.7492, 0.5023, 0.0007], ["O", 0.3587, 0.1421, 0.5877], ["Ga", 0.5752, 0.9248, 0.5283], ["O", 0.7667, 0.7883, 0.6816], ["O", 0.2142, 0.4785, 0.941], ["Ti", 0.9782, 0.6666, 0.7804], ["O", 0.5922, 0.0441, 0.8117], ["O", 0.8466, 0.693, 0.7483], ["O", 0.7579, 0.9255, 0.625], ["O", 0.6019, 0.4046, 0.7283], ["Ti", 0.1261, 0.9511, 0.6484], ["O", 0.4285, 0.5851, 0.7157], ["O", 0.1793, 0.3504, 0.8211], ["O", 0.6747, 0.3012, 0.8012], ["O", 0.3883, 0.3625, 0.975], ["Ti", 0.3398, 0.7989, 0.5242], ["O", 0.9556, 0.3306, 0.8557], ["O", 0.7728, 0.3203, 0.8869], ["Ti", 0.0603, 0.4354, 0.8411], ["O", 0.3039, 0.3116, 0.5134], ["O", 0.3085, 0.647, 0.5151], ["O", 0.9413, 0.42, 0.5688], ["O", 0.1253, 0.7338, 0.8974], ["O", 0.816, 0.4747, 0.7181], ["Ti", 0.1102, 0.6144, 0.9318], ["O", 0.858, 0.8672, 0.9781], ["O", 0.0993, 0.0978, 0.9797], ["O", 0.6053, 0.6048, 0.4656], ["O", 0.3322, 0.2851, 0.8967], ["O", 0.4431, 0.3249, 0.8087], ["Ti", 0.3225, 0.7768, 0.9384], ["Ti", 0.7955, 0.2953, 0.5775], ["O", 0.6707, 0.573, 0.6609], ["Ti", 0.7955, 0.6151, 0.6974], ["O", 0.8328, 0.5389, 0.8958], ["O", 0.169, 0.4921, 0.5356], ["O", 0.5854, 0.1983, 0.8704], ["Ti", 0.8602, 0.8, 0.6353], ["Ti", 0.5505, 0.2156, 0.81], ["Ti", 0.3433, 0.4855, 0.521], ["O", 0.046, 0.4942, 0.8933], ["O", 0.489, 0.5273, 0.5296], ["O", 0.0786, 0.0959, 0.6576], ["O", 0.7387, 0.2249, 0.7111], ["O", 0.382, 0.6175, 0.624], ["O", 0.7242, 0.9601, 0.5444], ["Ti", 0.7485, 0.3519, 0.7432], ["O", 0.6984, 0.9836, 0.8823], ["Ga", 0.1964, 0.7441, 0.7138], ["O", 0.5822, 0.2177, 0.9502], ["Ti", 0.4669, 0.695, 0.7515], ["Ti", 0.0506, 0.1158, 0.9294], ["O", 0.4426, 0.4232, 0.6613], ["O", 0.9638, 0.8708, 0.5451], ["O", 0.3201, 0.4846, 0.8633], ["Ti", 0.1291, 0.7907, 0.8456], ["Ga", 0.6679, 0.04, 0.5964], ["O", 0.8855, 0.4121, 0.9685], ["Ti", 0.7333, 0.9988, 0.8285], ["O", 0.82, 0.6925, 0.5994], ["O", 0.5271, 0.9764, 0.5799], ["O", 0.1731, 0.1066, 0.8987], ["O", 0.5387, 0.1573, 0.7537], ["O", 0.9159, 0.204, 0.599], ["O", 0.4457, 0.6398, 0.8015], ["Ti", 0.0742, 0.6232, 0.6357], ["O", 0.7392, 0.6539, 0.8199], ["Ti", 0.5901, 0.0874, 0.914], ["Ga", 0.2606, 0.036, 0.8098], ["O", 0.5349, 0.0221, 0.4894], ["O", 0.3782, 0.8125, 0.5794], ["O", 0.6921, 0.0114, 0.9532], ["O", 0.2771, 0.9585, 0.5408], ["O", 0.4454, 0.0484, 0.9144], ["O", 0.5386, 0.8185, 0.6544], ["Ti", 0.6211, 0.1286, 0.7052], ["O", 0.0928, 0.6643, 0.5844], ["O", 0.4442, 0.8042, 0.9691], ["O", 0.4393, 0.9998, 0.7135], ["O", 0.3332, 0.7848, 0.7371], ["O", 0.2185, 0.0605, 0.7571], ["O", 0.8251, 0.7943, 0.8953], ["Ti", 0.7169, 0.5723, 0.6005], ["O", 0.9951, 0.6528, 0.9628], ["Ti", 0.8225, 0.2724, 0.8281], ["Ti", 0.3192, 0.3303, 0.8411], ["O", 0.6216, 0.6578, 0.8943], ["O", 0.9602, 0.6178, 0.5183], ["Ti", 0.3296, 0.4837, 0.6302], ["Ti", 0.5232, 0.9777, 0.7636], ["O", 0.0886, 0.6881, 0.7463], ["Ga", 0.3234, 0.1248, 0.8935], ["Ti", 0.3614, 0.9896, 0.587], ["Ga", 0.4767, 0.7356, 0.6123], ["O", 0.8611, 0.9092, 0.4673], ["O", 0.9016, 0.4416, 0.47], ["O", 0.9974, 0.5289, 0.8049], ["O", 0.091, 0.0184, 0.5848], ["Ga", 0.0928, 0.4197, 0.5775], ["O", 0.1818, 0.9301, 0.8375], ["O", 0.1229, 0.6112, 0.4645], ["O", 0.6649, 0.4448, 0.9488], ["O", 0.2137, 0.6783, 0.8215], ["O", 0.7844, 0.3252, 0.5217], ["O", 0.8289, 0.1209, 0.8245], ["O", 0.631, 0.6443, 0.7373], ["Ga", 0.2989, 0.2641, 0.5657], ["O", 0.3846, 0.9529, 0.7861], ["O", 0.5122, 0.432, 0.8993], ["O", 0.6949, 0.1853, 0.584], ["O", 0.7298, 0.5516, 0.5415], ["O", 0.8693, 0.326, 0.7799], ["O", 0.0708, 0.0258, 0.4916], ["O", 0.0091, 0.844, 0.6392], ["O", 0.9918, 0.7693, 0.821], ["O", 0.15, 0.4789, 0.6276], ["Ga", 0.8693, 0.486, 0.5239], ["Ti", 0.3025, 0.9558, 0.7318], ["O", 0.3749, 0.4541, 0.4651], ["Ti", 0.0538, 0.1549, 0.6066], ["O", 0.3528, 0.8593, 0.4691], ["O", 0.2561, 0.9112, 0.943], ["O", 0.1468, 0.2702, 0.5838], ["Ti", 0.7117, 0.7382, 0.7757], ["O", 0.7638, 0.8765, 0.799], ["O", 0.1622, 0.796, 0.5139], ["O", 0.6247, 0.636, 0.9825], ["Ti", 0.8988, 0.4045, 0.91], ["Ti", 0.7638, 0.6642, 0.8753], ["O", 0.3339, 0.1484, 0.8372], ["O", 0.3626, 0.7345, 0.8839], ["O", 0.4158, 0.5744, 0.9448], ["O", 0.565, 0.8247, 0.7668], ["O", 0.2732, 0.9553, 0.6312], ["O", 0.2225, 0.6801, 0.9679], ["O", 0.7368, 0.4184, 0.6052], ["O", 0.5128, 0.7797, 0.5196], ["Ti", 0.5998, 0.6365, 0.5232], ["Ti", 0.6542, 0.9028, 0.6702], ["O", 0.3452, 0.4125, 0.5806], ["O", 0.6144, 0.0625, 0.6537], ["O", 0.7329, 0.75, 0.5064], ["Ga", 0.6265, 0.3285, 0.9094], ["Ti", 0.8297, 0.8675, 0.5191], ["Ti", 0.1049, 0.9387, 0.5338], ["Ti", 0.5457, 0.5044, 0.6936], ["Ti", 0.1053, 0.6407, 0.5257], ["Ti", 0.5668, 0.5638, 0.9335], ["O", 0.662, 0.9858, 0.7225], ["O", 0.9238, 0.6345, 0.6645], ["O", 0.9972, 0.2641, 0.9361], ["O", 0.1719, 0.8985, 0.7003], ["Ti", 0.8133, 0.9255, 0.9243], ["O", 0.9306, 0.0162, 0.9149], ["O", 0.1865, 0.6722, 0.666], ["Ti", 0.3584, 0.4288, 0.9237], ["Ti", 0.3457, 0.6332, 0.8441], ["O", 0.591, 0.659, 0.5852]]}, "structure_after_r2scan": {"lattice_angstrom": [[11.782, 0.0, 0.0], [0.0, 11.782, 0.0], [0.0, 0.0, 32.821]], "sites_fractional": [["Ga", 0.987, 0.9864, 0.4478], ["In", 0.2924, 0.2888, 0.4549], ["Ga", 0.0137, 0.5159, 0.441], ["In", 0.2305, 0.7411, 0.4455], ["Ga", 0.4598, 0.9568, 0.4496], ["In", 0.789, 0.2949, 0.4586], ["Ga", 0.4991, 0.5129, 0.4386], ["In", 0.7264, 0.7274, 0.443], ["As", 0.1248, 0.3677, 0.4064], ["As", 0.3832, 0.1247, 0.4095], ["As", 0.107, 0.8752, 0.4016], ["As", 0.3793, 0.6359, 0.3985], ["As", 0.6199, 0.3657, 0.4077], ["As", 0.8856, 0.1379, 0.41], ["As", 0.604, 0.8711, 0.4028], ["As", 0.8842, 0.631, 0.4002], ["Ga", 0.0034, 0.2499, 0.3605], ["In", 0.2497, 0.0044, 0.3606], ["Ga", 0.9985, 0.7519, 0.3564], ["In", 0.2488, 0.4974, 0.3588], ["Ga", 0.5013, 0.2447, 0.3608], ["In", 0.7502, 0.004, 0.3629], ["Ga", 0.4999, 0.751, 0.3559], ["In", 0.7469, 0.4955, 0.3596], ["As", 0.1151, 0.125, 0.3141], ["As", 0.385, 0.375, 0.3141], ["As", 0.1151, 0.625, 0.3141], ["As", 0.385, 0.875, 0.3141], ["As", 0.6151, 0.125, 0.3141], ["As", 0.885, 0.375, 0.3141], ["As", 0.6151, 0.625, 0.3141], ["As", 0.885, 0.875, 0.3141], ["Ga", 0.0, 0.0, 0.2692], ["In", 0.25, 0.25, 0.2692], ["Ga", 0.0, 0.5, 0.2692], ["In", 0.25, 0.75, 0.2692], ["Ga", 0.5, 0.0, 0.2692], ["In", 0.75, 0.25, 0.2692], ["Ga", 0.5, 0.5, 0.2692], ["In", 0.75, 0.75, 0.2692], ["As", 0.1151, 0.375, 0.2244], ["As", 0.385, 0.125, 0.2244], ["As", 0.1151, 0.875, 0.2244], ["As", 0.385, 0.625, 0.2244], ["As", 0.6151, 0.375, 0.2244], ["As", 0.885, 0.125, 0.2244], ["As", 0.6151, 0.875, 0.2244], ["As", 0.885, 0.625, 0.2244], ["Ga", 0.0, 0.25, 0.1795], ["In", 0.25, 0.0, 0.1795], ["Ga", 0.0, 0.75, 0.1795], ["In", 0.25, 0.5, 0.1795], ["Ga", 0.5, 0.25, 0.1795], ["In", 0.75, 0.0, 0.1795], ["Ga", 0.5, 0.75, 0.1795], ["In", 0.75, 0.5, 0.1795], ["As", 0.1151, 0.125, 0.1346], ["As", 0.385, 0.375, 0.1346], ["As", 0.1151, 0.625, 0.1346], ["As", 0.385, 0.875, 0.1346], ["As", 0.6151, 0.125, 0.1346], ["As", 0.885, 0.375, 0.1346], ["As", 0.6151, 0.625, 0.1346], ["As", 0.885, 0.875, 0.1346], ["Ga", 0.0036, 0.0022, 0.0875], ["In", 0.2507, 0.2486, 0.0849], ["Ga", 0.0038, 0.4987, 0.0887], ["In", 0.2465, 0.7516, 0.0895], ["Ga", 0.4955, 0.0043, 0.0897], ["In", 0.7541, 0.2454, 0.0893], ["Ga", 0.506, 0.4922, 0.0917], ["In", 0.7519, 0.7471, 0.0925], ["As", 0.1232, 0.3894, 0.0388], ["As", 0.3889, 0.1193, 0.0374], ["As", 0.1076, 0.8676, 0.042], ["As", 0.3987, 0.6266, 0.0513], ["As", 0.6183, 0.3709, 0.0456], ["As", 0.8998, 0.1436, 0.0405], ["As", 0.6182, 0.8769, 0.0505], ["As", 0.8799, 0.6225, 0.047], ["Ga", 0.9881, 0.2965, 0.9905], ["In", 0.2406, 0.9921, 0.9963], ["Ga", 0.9644, 0.7596, 0.9996], ["In", 0.2792, 0.5201, 0.9992], ["Ga", 0.5037, 0.2629, 0.9958], ["In", 0.765, 0.9927, 0.0113], ["Ga", 0.5304, 0.7331, 0.008], ["In", 0.753, 0.4977, 0.0005], ["O", 0.3679, 0.1343, 0.5882], ["Ga", 0.5823, 0.9152, 0.5294], ["O", 0.7847, 0.782, 0.6832], ["O", 0.2205, 0.4747, 0.9398], ["Ti", 0.0198, 0.6555, 0.7736], ["O", 0.6078, 0.0388, 0.8104], ["O", 0.8791, 0.6825, 0.7487], ["O", 0.775, 0.9141, 0.6258], ["O", 0.6097, 0.3829, 0.7129], ["Ti", 0.1417, 0.9356, 0.6497], ["O", 0.4668, 0.5663, 0.72], ["O", 0.1869, 0.3349, 0.8224], ["O", 0.6751, 0.2991, 0.7978], ["O", 0.3932, 0.3568, 0.9739], ["Ti", 0.3494, 0.7866, 0.528], ["O", 0.9587, 0.3308, 0.8542], ["O", 0.7753, 0.3241, 0.8849], ["Ti", 0.0729, 0.4265, 0.8423], ["O", 0.3134, 0.3052, 0.5176], ["O", 0.3103, 0.6351, 0.5204], ["O", 0.943, 0.4023, 0.5678], ["O", 0.1303, 0.719, 0.8905], ["O", 0.8223, 0.4644, 0.7154], ["Ti", 0.1164, 0.6113, 0.9293], ["O", 0.863, 0.8668, 0.9778], ["O", 0.1087, 0.0988, 0.9779], ["O", 0.6076, 0.598, 0.4664], ["O", 0.3441, 0.2824, 0.8941], ["O", 0.4506, 0.324, 0.8057], ["Ti", 0.3296, 0.7764, 0.9373], ["Ti", 0.8028, 0.2852, 0.5773], ["O", 0.6773, 0.5657, 0.6599], ["Ti", 0.7958, 0.6061, 0.6992], ["O", 0.8397, 0.5401, 0.8976], ["O", 0.1663, 0.4794, 0.5363], ["O", 0.5927, 0.1966, 0.8684], ["Ti", 0.8776, 0.7839, 0.6367], ["Ti", 0.553, 0.2099, 0.8089], ["Ti", 0.3495, 0.4772, 0.5244], ["O", 0.0513, 0.4843, 0.8944], ["O", 0.4953, 0.5186, 0.5317], ["O", 0.0853, 0.0746, 0.6603], ["O", 0.7599, 0.2111, 0.7136], ["O", 0.4449, 0.5849, 0.6358], ["O", 0.7317, 0.95, 0.5451], ["Ti", 0.7494, 0.3456, 0.7408], ["O", 0.7131, 0.9876, 0.8811], ["Ga", 0.2402, 0.7132, 0.7083], ["O", 0.5886, 0.2153, 0.9486], ["Ti", 0.5062, 0.6842, 0.7534], ["Ti", 0.0617, 0.1158, 0.9276], ["O", 0.3925, 0.4029, 0.668], ["O", 0.9714, 0.859, 0.5463], ["O", 0.3244, 0.4847, 0.8605], ["Ti", 0.1584, 0.7873, 0.8411], ["Ga", 0.6817, 0.0273, 0.5971], ["O", 0.8887, 0.4078, 0.9678], ["Ti", 0.7509, 0.003, 0.8276], ["O", 0.8309, 0.6837, 0.5993], ["O", 0.537, 0.9649, 0.5819], ["O", 0.184, 0.1109, 0.8962], ["O", 0.5476, 0.1476, 0.7525], ["O", 0.9246, 0.1899, 0.6], ["O", 0.4794, 0.6348, 0.8037], ["Ti", 0.0836, 0.6197, 0.6365], ["O", 0.7586, 0.6581, 0.8214], ["Ti", 0.5997, 0.085, 0.9129], ["Ga", 0.2856, 0.0277, 0.8068], ["O", 0.5392, 0.0132, 0.4913], ["O", 0.3856, 0.7917, 0.5844], ["O", 0.7002, 0.0105, 0.9524], ["O", 0.2876, 0.9418, 0.5442], ["O", 0.4557, 0.044, 0.9122], ["O", 0.558, 0.8102, 0.656], ["Ti", 0.6379, 0.1226, 0.7055], ["O", 0.0979, 0.6561, 0.5856], ["O", 0.4503, 0.8027, 0.9682], ["O", 0.4598, 0.9832, 0.7126], ["O", 0.3698, 0.7635, 0.7341], ["O", 0.2401, 0.041, 0.754], ["O", 0.8343, 0.7945, 0.8954], ["Ti", 0.7277, 0.5628, 0.6013], ["O", 0.0025, 0.6545, 0.9604], ["Ti", 0.8229, 0.279, 0.8265], ["Ti", 0.3306, 0.3327, 0.8401], ["O", 0.6265, 0.658, 0.8943], ["O", 0.9635, 0.605, 0.5203], ["Ti", 0.3188, 0.4933, 0.6349], ["Ti", 0.543, 0.9679, 0.7631], ["O", 0.1245, 0.6484, 0.7355], ["Ga", 0.3351, 0.1212, 0.8904], ["Ti", 0.3739, 0.9825, 0.589], ["Ga", 0.4944, 0.7228, 0.6154], ["O", 0.8672, 0.9023, 0.4689], ["O", 0.9023, 0.4337, 0.4691], ["O", 0.027, 0.5294, 0.8061], ["O", 0.1015, 0.0047, 0.5873], ["Ga", 0.0928, 0.4055, 0.5784], ["O", 0.2116, 0.9278, 0.8389], ["O", 0.1247, 0.6057, 0.4652], ["O", 0.6662, 0.4414, 0.9486], ["O", 0.2473, 0.6823, 0.8146], ["O", 0.7871, 0.3144, 0.5216], ["O", 0.8397, 0.1283, 0.8227], ["O", 0.6699, 0.6449, 0.7388], ["Ga", 0.3058, 0.2624, 0.5708], ["O", 0.4043, 0.9336, 0.7848], ["O", 0.5165, 0.432, 0.8979], ["O", 0.7048, 0.1729, 0.5839], ["O", 0.7359, 0.5403, 0.5417], ["O", 0.8693, 0.3381, 0.7794], ["O", 0.0777, 0.0136, 0.4935], ["O", 0.0323, 0.8193, 0.6409], ["O", 0.0363, 0.7749, 0.8074], ["O", 0.1388, 0.4705, 0.6279], ["Ga", 0.8728, 0.4727, 0.5234], ["Ti", 0.3246, 0.9339, 0.7301], ["O", 0.3775, 0.4478, 0.4675], ["Ti", 0.0607, 0.1403, 0.6097], ["O", 0.3584, 0.8492, 0.472], ["O", 0.2596, 0.9092, 0.9416], ["O", 0.1522, 0.2584, 0.5874], ["Ti", 0.7512, 0.7423, 0.7769], ["O", 0.7955, 0.882, 0.7992], ["O", 0.1685, 0.7856, 0.514], ["O", 0.6282, 0.6325, 0.9828], ["Ti", 0.9045, 0.4025, 0.9096], ["Ti", 0.7705, 0.6643, 0.8772], ["O", 0.359, 0.141, 0.8341], ["O", 0.3698, 0.7335, 0.8826], ["O", 0.4204, 0.5707, 0.9444], ["O", 0.5959, 0.8182, 0.7675], ["O", 0.2891, 0.9519, 0.634], ["O", 0.2286, 0.6788, 0.9648], ["O", 0.7409, 0.4065, 0.6053], ["O", 0.5178, 0.771, 0.5214], ["Ti", 0.6083, 0.6266, 0.5242], ["Ti", 0.6734, 0.8953, 0.6712], ["O", 0.3399, 0.4158, 0.5847], ["O", 0.6319, 0.0553, 0.6542], ["O", 0.7382, 0.7411, 0.5067], ["Ga", 0.6304, 0.3278, 0.9081], ["Ti", 0.8368, 0.8566, 0.5201], ["Ti", 0.1119, 0.9254, 0.5353], ["Ti", 0.5316, 0.4833, 0.6822], ["Ti", 0.1094, 0.6274, 0.5255], ["Ti", 0.5718, 0.5628, 0.9337], ["O", 0.6812, 0.9812, 0.7231], ["O", 0.933, 0.6278, 0.6638], ["O", 0.0009, 0.2609, 0.9345], ["O", 0.1991, 0.8668, 0.6988], ["Ti", 0.8233, 0.9267, 0.9241], ["O", 0.9424, 0.0144, 0.9142], ["O", 0.2317, 0.6372, 0.6595], ["Ti", 0.3652, 0.4246, 0.9242], ["Ti", 0.3671, 0.6313, 0.8428], ["O", 0.6074, 0.6561, 0.5844]]}, "definitions": "The barrier for holes is the channel's valence edge less the insulator's, and that for electrons is the insulator's conduction edge less the channel's. By our own rule, the glass's valence edge passes over one filled level for every 20 anions, which in oxides usually puts it 0.2 to 0.7 eV under the highest, and with nitrogen can put it further. Its conduction edge passes over up to as many empty levels that are spread over fewer than ten atoms.", "run_times": ["r²SCAN and HSE06 on the channel's crystal in our DFT code (8 atoms): 279 s on 16 vCPUs (AMD EPYC).", "melt, quench and vibrations of the glass with PET-MAD, 6 runs (116 atoms): 2,723 to 2,980 s each on 4 vCPUs (AMD EPYC).", "r²SCAN relaxation of the glass in our DFT code, 6 runs (116 atoms): 163 to 1,344 s each on 16 vCPUs (AMD EPYC).", "levels of the glass in our DFT code, once with HSE06 and twice with dielectric-dependent PBE0, 6 runs (116 atoms): 419 to 991 s each on 16 vCPUs (AMD EPYC, Intel Xeon).", "melt and quench of the insulator on the channel with PET-MAD, 10 runs (245 atoms): 1,042 to 2,178 s each on 16 vCPUs (AMD EPYC).", "r²SCAN relaxation of the stack in our DFT code, 10 runs (245 atoms): 203 to 602 s each on 16 vCPUs (AMD EPYC, Intel Xeon)."]}